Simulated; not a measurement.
{"series": "Cl in place of Si at the interfaces of CoSi (B20)", "what_changes": "the other material or the faces that meet", "about": "These values are gathered from the members' own records, and the series may have further members that aren't given here. A pair of members is compared in the methods that have both. The methods disagree on it if two put it in opposite orders, each by more than any stated margin, and it's otherwise too close to tell if one is within that margin. Signs are counted likewise. A percentage is null where the mean size is within the margin. Agreement between methods doesn't show that they're right.", "quantities": [{"quantity": "segregation energy, in eV: the guest's lowest form at the interface less its lowest in the bulk, so negative where it's bound", "methods_and_checks": [{"for": ["coincidence interface of B20 CoSi(001) with two sheets of graphene"], "about": "r²SCAN+rVV10 relaxations, from a learned potential's search, with the other methods as single points on those structures, scaled to their own lattices. They're at 0 K, with one guest in a small periodic cell. A guest is kept to its named sort of site, in the bulk too, though it may prefer another. In our tests on 6 cases at interfaces, twice the area moved the lowest segregation energy by 0.04 eV on average (8% of the mean size, and at most 0.11 eV), and the change in the work of separation by 0.07 eV on average (8% of the mean size, and at most 0.18 eV). Harder searches on other potentials found a form over 0.05 eV lower, in the bulk or at the interface, in none of 20 random cases, and on the faces in 4 of 20. None of those tests had a compound wire or SiO2. Too few measurements could be compared to pass or fail our segregation energies at interfaces. Against the only one, a loosely measured enthalpy at Al's interface with Al₂O₃, r²SCAN bound the guest too weakly, by 57% of the measured size."}, {"for": ["coincidence interface of B20 CoSi(001) with TiN(001)", "coincidence interface of B20 CoSi(001) with N-terminated TiN(111)", "coincidence interface of B20 CoSi(001) with Ru(0001)", "coincidence interface of B20 CoSi(001) with bcc Ta(110)", "coincidence interface of B20 CoSi(001) with Ti(0001)", "coincidence interface of B20 CoSi(001) with Ti-terminated TiN(111)", "coincidence interface of B20 CoSi(001) with Ta-terminated WC-type TaN(0001)", "coincidence interface of B20 CoSi(001) with O-terminated α-quartz SiO2(0001)"], "about": "r²SCAN relaxations, from a learned potential's search, with the other methods as single points on those structures, scaled to their own lattices. They're at 0 K, with one guest in a small periodic cell. A guest is kept to its named sort of site, in the bulk too, though it may prefer another. In our tests on 6 cases at interfaces, twice the area moved the lowest segregation energy by 0.04 eV on average (8% of the mean size, and at most 0.11 eV), and the change in the work of separation by 0.07 eV on average (8% of the mean size, and at most 0.18 eV). Harder searches on other potentials found a form over 0.05 eV lower, in the bulk or at the interface, in none of 20 random cases, and on the faces in 4 of 20. None of those tests had a compound wire or SiO2. Too few measurements could be compared to pass or fail our segregation energies at interfaces. Against the only one, a loosely measured enthalpy at Al's interface with Al₂O₃, r²SCAN bound the guest too weakly, by 57% of the measured size."}], "members": [{"member": "coincidence interface of B20 CoSi(001) with two sheets of graphene", "note": "r²SCAN gives CoSi moments here that are probably that functional's error, and which have moved its values at such interfaces by up to about 30%. So the other methods are the better guide. In r²SCAN+rVV10, at the interface, the final single point has forces of up to 0.51 eV/Å, so the form may lie somewhat lower. In r²SCAN+rVV10, at the interface, the cell without the guest is magnetic, which may be an artefact.", "r²SCAN+rVV10": -4.46, "rev-vdW-DF2": -3.86, "RPBE+D4": -4.35}, {"member": "coincidence interface of B20 CoSi(001) with TiN(001)", "note": "r²SCAN gives CoSi moments here that are probably that functional's error, and which have moved its values at such interfaces by up to about 30%. So the other methods are the better guide. In r²SCAN, at the interface, the cell without the guest is magnetic, which may be an artefact.", "r²SCAN": -3.22, "PBEsol": -2.76, "RPBE": -2.89}, {"member": "coincidence interface of B20 CoSi(001) with N-terminated TiN(111)", "note": "r²SCAN gives CoSi moments here that are probably that functional's error, and which have moved its values at such interfaces by up to about 30%. So the other methods are the better guide. In r²SCAN and RPBE, at the interface, the cell without the guest is magnetic, which may be an artefact.", "r²SCAN": -2.49, "PBEsol": -1.35, "RPBE": -1.84}, {"member": "coincidence interface of B20 CoSi(001) with Ru(0001)", "note": "r²SCAN gives CoSi moments here that are probably that functional's error, and which have moved its values at such interfaces by up to about 30%. So the other methods are the better guide. In r²SCAN, at the interface, the final single point has forces of up to 0.38 eV/Å, so the form may lie somewhat lower. In r²SCAN, at the interface, the cell without the guest is magnetic, which may be an artefact.", "r²SCAN": -1.71, "PBEsol": -1.3, "RPBE": -1.35}, {"member": "coincidence interface of B20 CoSi(001) with bcc Ta(110)", "note": "r²SCAN gives CoSi moments here that are probably that functional's error, and which have moved its values at such interfaces by up to about 30%. So the other methods are the better guide. In r²SCAN, at the interface, the cell without the guest is magnetic, which may be an artefact.", "r²SCAN": -2.69, "PBEsol": -2.24, "RPBE": -2.28}, {"member": "coincidence interface of B20 CoSi(001) with Ti(0001)", "note": "r²SCAN gives CoSi moments here that are probably that functional's error, and which have moved its values at such interfaces by up to about 30%. So the other methods are the better guide. Some forms at the interface were set aside, since their host stayed below the clean cell's energy without the guest. So that cell isn't its own lowest form. A form at the interface that relaxed about 1.2 eV lower isn't counted, since in it the host took a lower form of its own, whose gain isn't in that figure. In r²SCAN, at the interface, the cell without the guest is magnetic, which may be an artefact.", "r²SCAN": -3.96, "PBEsol": -3.41, "RPBE": -3.25}, {"member": "coincidence interface of B20 CoSi(001) with Ti-terminated TiN(111)", "note": "r²SCAN gives CoSi moments here that are probably that functional's error, and which have moved its values at such interfaces by up to about 30%. So the other methods are the better guide. In r²SCAN, at the interface, the final single point has forces of up to 0.27 eV/Å, so the form may lie somewhat lower. In r²SCAN, at the interface, the cell without the guest is magnetic, which may be an artefact.", "r²SCAN": -2.75, "PBEsol": -2.25, "RPBE": -2.3}, {"member": "coincidence interface of B20 CoSi(001) with Ta-terminated WC-type TaN(0001)", "note": "r²SCAN gives CoSi moments here that are probably that functional's error, and which have moved its values at such interfaces by up to about 30%. So the other methods are the better guide. In r²SCAN, at the interface, the cell without the guest is magnetic, which may be an artefact.", "r²SCAN": -2.25, "PBEsol": -2.02, "RPBE": -1.99}, {"member": "coincidence interface of B20 CoSi(001) with O-terminated α-quartz SiO2(0001)", "note": "r²SCAN gives CoSi moments here that are probably that functional's error, and which have moved its values at such interfaces by up to about 30%. So the other methods are the better guide. In r²SCAN, PBEsol and RPBE, at the interface, the cell without the guest is magnetic, which may be an artefact. The clean interface already has Si on a site of the crystal's Co (0.2 Å from the plane) and Co on a site of the crystal's Si (1.7 Å from the plane). Sites here are named by their atoms in the clean cell. So a guest or vacancy in such an atom's place is really on the other sublattice, and its binding includes that antisite's removal, while the other element in its place restores the crystal's order.", "r²SCAN": -5.07, "PBEsol": -4.15, "RPBE": -4.36}], "agreement": {"margin": 0.05, "all methods": {"on_each_member's_sign": {"agree": 9, "disagree": 0}, "on_each_pair's_order": {"agree": 25, "disagree": 1, "too_close_to_tell": 2}}, "PBEsol against r²SCAN": {"on_each_member's_sign": {"agree": 8, "disagree": 0}, "on_each_pair's_order": {"agree": 25, "disagree": 1, "too_close_to_tell": 2}, "mean_difference": 0.583, "mean_absolute_difference_as_percent_of_the_mean_size": 19.3, "mean_absolute_difference_in_changes_between_members_as_percent_of_their_mean_size": 27.0}, "RPBE against r²SCAN": {"on_each_member's_sign": {"agree": 8, "disagree": 0}, "on_each_pair's_order": {"agree": 26, "disagree": 1, "too_close_to_tell": 1}, "mean_difference": 0.485, "mean_absolute_difference_as_percent_of_the_mean_size": 16.1, "mean_absolute_difference_in_changes_between_members_as_percent_of_their_mean_size": 17.4}}}, {"quantity": "change in the ideal work of separation, in eV for each guest, when the interface is parted into two free faces, with the guest on the face of the wire", "methods_and_checks": [{"for": ["coincidence interface of B20 CoSi(001) with two sheets of graphene"], "about": "r²SCAN+rVV10 relaxations, from a learned potential's search, with the other methods as single points on those structures, scaled to their own lattices. They're at 0 K, with one guest in a small periodic cell. A guest is kept to its named sort of site, in the bulk too, though it may prefer another. In our tests on 6 cases at interfaces, twice the area moved the lowest segregation energy by 0.04 eV on average (8% of the mean size, and at most 0.11 eV), and the change in the work of separation by 0.07 eV on average (8% of the mean size, and at most 0.18 eV). Harder searches on other potentials found a form over 0.05 eV lower, in the bulk or at the interface, in none of 20 random cases, and on the faces in 4 of 20. None of those tests had a compound wire or SiO2. This sort missed its lab check, of the sign of a guest's effect on adhesion. With the guest in the lowest form that counted on either face, r²SCAN (in some cases r²SCAN+rVV10) had the right sign in 12 of 13 cases where it lowers a measured adhesion, and in 6 of 11 where it raises one (3 of 11 before we found values on oxides' faces unsound, and stopped counting them). With the guest kept on the wire's face those were 9 of 13 and 9 of 11. Most of the measurements are loose, and a bare face can be far more reactive than a real one."}, {"for": ["coincidence interface of B20 CoSi(001) with TiN(001)", "coincidence interface of B20 CoSi(001) with N-terminated TiN(111)", "coincidence interface of B20 CoSi(001) with Ru(0001)", "coincidence interface of B20 CoSi(001) with bcc Ta(110)", "coincidence interface of B20 CoSi(001) with Ti(0001)", "coincidence interface of B20 CoSi(001) with Ti-terminated TiN(111)", "coincidence interface of B20 CoSi(001) with Ta-terminated WC-type TaN(0001)", "coincidence interface of B20 CoSi(001) with O-terminated α-quartz SiO2(0001)"], "about": "r²SCAN relaxations, from a learned potential's search, with the other methods as single points on those structures, scaled to their own lattices. They're at 0 K, with one guest in a small periodic cell. A guest is kept to its named sort of site, in the bulk too, though it may prefer another. In our tests on 6 cases at interfaces, twice the area moved the lowest segregation energy by 0.04 eV on average (8% of the mean size, and at most 0.11 eV), and the change in the work of separation by 0.07 eV on average (8% of the mean size, and at most 0.18 eV). Harder searches on other potentials found a form over 0.05 eV lower, in the bulk or at the interface, in none of 20 random cases, and on the faces in 4 of 20. None of those tests had a compound wire or SiO2. This sort missed its lab check, of the sign of a guest's effect on adhesion. With the guest in the lowest form that counted on either face, r²SCAN (in some cases r²SCAN+rVV10) had the right sign in 12 of 13 cases where it lowers a measured adhesion, and in 6 of 11 where it raises one (3 of 11 before we found values on oxides' faces unsound, and stopped counting them). With the guest kept on the wire's face those were 9 of 13 and 9 of 11. Most of the measurements are loose, and a bare face can be far more reactive than a real one."}], "members": [{"member": "coincidence interface of B20 CoSi(001) with two sheets of graphene", "note": "r²SCAN gives CoSi moments here that are probably that functional's error, and which have moved its values at such interfaces by up to about 30%. So the other methods are the better guide. In r²SCAN+rVV10, at the interface, the final single point has forces of up to 0.51 eV/Å, so the form may lie somewhat lower. In r²SCAN+rVV10, at the interface, the cell without the guest is magnetic, which may be an artefact. In r²SCAN+rVV10 and RPBE+D4, on the faces, the cell without the guest is magnetic, which may be an artefact.", "r²SCAN+rVV10": -0.83, "rev-vdW-DF2": -0.58, "RPBE+D4": -0.77}, {"member": "coincidence interface of B20 CoSi(001) with TiN(001)", "note": "r²SCAN gives CoSi moments here that are probably that functional's error, and which have moved its values at such interfaces by up to about 30%. So the other methods are the better guide. In r²SCAN, at the interface, the cell without the guest is magnetic, which may be an artefact. In r²SCAN and RPBE, on the faces, the cell without the guest is magnetic, which may be an artefact.", "r²SCAN": -2.1, "PBEsol": -1.69, "RPBE": -1.85}, {"member": "coincidence interface of B20 CoSi(001) with N-terminated TiN(111)", "note": "r²SCAN gives CoSi moments here that are probably that functional's error, and which have moved its values at such interfaces by up to about 30%. So the other methods are the better guide. In r²SCAN and RPBE, at the interface, the cell without the guest is magnetic, which may be an artefact. In r²SCAN and RPBE, on the faces, the cell without the guest is magnetic, which may be an artefact.", "r²SCAN": -2.83, "PBEsol": -3.09, "RPBE": -2.89}, {"member": "coincidence interface of B20 CoSi(001) with Ru(0001)", "note": "r²SCAN gives CoSi moments here that are probably that functional's error, and which have moved its values at such interfaces by up to about 30%. So the other methods are the better guide. In r²SCAN, at the interface, the final single point has forces of up to 0.38 eV/Å, so the form may lie somewhat lower. In r²SCAN, at the interface, the cell without the guest is magnetic, which may be an artefact. In r²SCAN and RPBE, on the faces, the cell without the guest is magnetic, which may be an artefact. The clean CoSi parts more easily within itself, so this isn't where the joint would break, and its own atoms may also gain by staying on the other face.", "r²SCAN": -3.62, "PBEsol": -3.16, "RPBE": -3.42}, {"member": "coincidence interface of B20 CoSi(001) with bcc Ta(110)", "note": "r²SCAN gives CoSi moments here that are probably that functional's error, and which have moved its values at such interfaces by up to about 30%. So the other methods are the better guide. In r²SCAN, at the interface, the cell without the guest is magnetic, which may be an artefact. In r²SCAN and RPBE, on the faces, the cell without the guest is magnetic, which may be an artefact. The clean CoSi parts more easily within itself, so this isn't where the joint would break, and its own atoms may also gain by staying on the other face.", "r²SCAN": -2.64, "PBEsol": -2.21, "RPBE": -2.46}, {"member": "coincidence interface of B20 CoSi(001) with Ti(0001)", "note": "r²SCAN gives CoSi moments here that are probably that functional's error, and which have moved its values at such interfaces by up to about 30%. So the other methods are the better guide. Some forms at the interface were set aside, since their host stayed below the clean cell's energy without the guest. So that cell isn't its own lowest form. A form at the interface that relaxed about 1.2 eV lower isn't counted, since in it the host took a lower form of its own, whose gain isn't in that figure. In r²SCAN, at the interface, the cell without the guest is magnetic, which may be an artefact. In r²SCAN, PBEsol and RPBE, on the faces, the cell without the guest is magnetic, and the guest can change its moments. The clean CoSi parts more easily within itself, so this isn't where the joint would break, and its own atoms may also gain by staying on the other face.", "r²SCAN": -1.37, "PBEsol": -1.02, "RPBE": -1.47}, {"member": "coincidence interface of B20 CoSi(001) with Ti-terminated TiN(111)", "note": "r²SCAN gives CoSi moments here that are probably that functional's error, and which have moved its values at such interfaces by up to about 30%. So the other methods are the better guide. In r²SCAN, at the interface, the final single point has forces of up to 0.27 eV/Å, so the form may lie somewhat lower. In r²SCAN, at the interface, the cell without the guest is magnetic, which may be an artefact. In r²SCAN, PBEsol and RPBE, on the faces, the cell without the guest is magnetic, and the guest can change its moments. The clean CoSi parts more easily within itself, so this isn't where the joint would break, and its own atoms may also gain by staying on the other face.", "r²SCAN": -2.58, "PBEsol": -2.2, "RPBE": -2.43}, {"member": "coincidence interface of B20 CoSi(001) with Ta-terminated WC-type TaN(0001)", "note": "r²SCAN gives CoSi moments here that are probably that functional's error, and which have moved its values at such interfaces by up to about 30%. So the other methods are the better guide. In r²SCAN, at the interface, the cell without the guest is magnetic, which may be an artefact. In r²SCAN and RPBE, on the faces, the cell without the guest is magnetic, which may be an artefact. The clean CoSi parts more easily within itself, so this isn't where the joint would break, and its own atoms may also gain by staying on the other face.", "r²SCAN": -3.16, "PBEsol": -2.4, "RPBE": -2.76}, {"member": "coincidence interface of B20 CoSi(001) with O-terminated α-quartz SiO2(0001)", "note": "r²SCAN gives CoSi moments here that are probably that functional's error, and which have moved its values at such interfaces by up to about 30%. So the other methods are the better guide. In r²SCAN, PBEsol and RPBE, at the interface, the cell without the guest is magnetic, which may be an artefact. A form on the faces that relaxed about 0.6 eV lower isn't counted, since in it the guest and another defect lie apart. In r²SCAN, PBEsol and RPBE, on the faces, the cell without the guest is magnetic, and the guest can change its moments. The clean CoSi parts more easily within itself, so this isn't where the joint would break, and its own atoms may also gain by staying on the other face. So its faces are metastable, and the value of a guest that disturbs them is unsure by up to about 1.7 eV. The bare oxygen-rich face is far more reactive than a real one, and the lowest way of pairing its oxygens wasn't searched for. The clean interface already has Si on a site of the crystal's Co (0.2 Å from the plane) and Co on a site of the crystal's Si (1.7 Å from the plane). Sites here are named by their atoms in the clean cell. So a guest or vacancy in such an atom's place is really on the other sublattice, and its binding includes that antisite's removal, while the other element in its place restores the crystal's order.", "r²SCAN": -1.72, "PBEsol": -1.72, "RPBE": -1.71}], "agreement": {"margin": 0.05, "all methods": {"on_each_member's_sign": {"agree": 9, "disagree": 0}, "on_each_pair's_order": {"agree": 25, "disagree": 1, "too_close_to_tell": 2}}, "PBEsol against r²SCAN": {"on_each_member's_sign": {"agree": 8, "disagree": 0}, "on_each_pair's_order": {"agree": 25, "disagree": 1, "too_close_to_tell": 2}, "mean_difference": 0.316, "mean_absolute_difference_as_percent_of_the_mean_size": 15.2, "mean_absolute_difference_in_changes_between_members_as_percent_of_their_mean_size": 38.5}, "RPBE against r²SCAN": {"on_each_member's_sign": {"agree": 8, "disagree": 0}, "on_each_pair's_order": {"agree": 26, "disagree": 1, "too_close_to_tell": 1}, "mean_difference": 0.129, "mean_absolute_difference_as_percent_of_the_mean_size": 6.7, "mean_absolute_difference_in_changes_between_members_as_percent_of_their_mean_size": 22.4}}}, {"quantity": "change in the ideal work of separation, in eV for each guest, when the interface is parted into two free faces, with the guest on the face of the other material", "methods_and_checks": [{"for": ["coincidence interface of B20 CoSi(001) with two sheets of graphene"], "about": "r²SCAN+rVV10 relaxations, from a learned potential's search, with the other methods as single points on those structures, scaled to their own lattices. They're at 0 K, with one guest in a small periodic cell. A guest is kept to its named sort of site, in the bulk too, though it may prefer another. In our tests on 6 cases at interfaces, twice the area moved the lowest segregation energy by 0.04 eV on average (8% of the mean size, and at most 0.11 eV), and the change in the work of separation by 0.07 eV on average (8% of the mean size, and at most 0.18 eV). Harder searches on other potentials found a form over 0.05 eV lower, in the bulk or at the interface, in none of 20 random cases, and on the faces in 4 of 20. None of those tests had a compound wire or SiO2. This sort missed its lab check, of the sign of a guest's effect on adhesion. With the guest in the lowest form that counted on either face, r²SCAN (in some cases r²SCAN+rVV10) had the right sign in 12 of 13 cases where it lowers a measured adhesion, and in 6 of 11 where it raises one (3 of 11 before we found values on oxides' faces unsound, and stopped counting them). With the guest kept on the wire's face those were 9 of 13 and 9 of 11. Most of the measurements are loose, and a bare face can be far more reactive than a real one."}, {"for": ["coincidence interface of B20 CoSi(001) with TiN(001)", "coincidence interface of B20 CoSi(001) with N-terminated TiN(111)", "coincidence interface of B20 CoSi(001) with Ru(0001)", "coincidence interface of B20 CoSi(001) with bcc Ta(110)", "coincidence interface of B20 CoSi(001) with Ti(0001)", "coincidence interface of B20 CoSi(001) with Ti-terminated TiN(111)", "coincidence interface of B20 CoSi(001) with Ta-terminated WC-type TaN(0001)"], "about": "r²SCAN relaxations, from a learned potential's search, with the other methods as single points on those structures, scaled to their own lattices. They're at 0 K, with one guest in a small periodic cell. A guest is kept to its named sort of site, in the bulk too, though it may prefer another. In our tests on 6 cases at interfaces, twice the area moved the lowest segregation energy by 0.04 eV on average (8% of the mean size, and at most 0.11 eV), and the change in the work of separation by 0.07 eV on average (8% of the mean size, and at most 0.18 eV). Harder searches on other potentials found a form over 0.05 eV lower, in the bulk or at the interface, in none of 20 random cases, and on the faces in 4 of 20. None of those tests had a compound wire or SiO2. This sort missed its lab check, of the sign of a guest's effect on adhesion. With the guest in the lowest form that counted on either face, r²SCAN (in some cases r²SCAN+rVV10) had the right sign in 12 of 13 cases where it lowers a measured adhesion, and in 6 of 11 where it raises one (3 of 11 before we found values on oxides' faces unsound, and stopped counting them). With the guest kept on the wire's face those were 9 of 13 and 9 of 11. Most of the measurements are loose, and a bare face can be far more reactive than a real one."}], "members": [{"member": "coincidence interface of B20 CoSi(001) with two sheets of graphene", "note": "r²SCAN gives CoSi moments here that are probably that functional's error, and which have moved its values at such interfaces by up to about 30%. So the other methods are the better guide. In r²SCAN+rVV10, at the interface, the final single point has forces of up to 0.51 eV/Å, so the form may lie somewhat lower. In r²SCAN+rVV10, at the interface, the cell without the guest is magnetic, which may be an artefact. In r²SCAN+rVV10 and RPBE+D4, on the faces, the cell without the guest is magnetic, which may be an artefact.", "r²SCAN+rVV10": 2.59, "rev-vdW-DF2": 2.72, "RPBE+D4": 2.66}, {"member": "coincidence interface of B20 CoSi(001) with TiN(001)", "note": "r²SCAN gives CoSi moments here that are probably that functional's error, and which have moved its values at such interfaces by up to about 30%. So the other methods are the better guide. In r²SCAN, at the interface, the cell without the guest is magnetic, which may be an artefact. In r²SCAN and RPBE, on the faces, the cell without the guest is magnetic, which may be an artefact.", "r²SCAN": -2.01, "PBEsol": -1.09, "RPBE": -1.77}, {"member": "coincidence interface of B20 CoSi(001) with N-terminated TiN(111)", "note": "r²SCAN gives CoSi moments here that are probably that functional's error, and which have moved its values at such interfaces by up to about 30%. So the other methods are the better guide. In r²SCAN and RPBE, at the interface, the cell without the guest is magnetic, which may be an artefact. In r²SCAN and RPBE, on the faces, the cell without the guest is magnetic, which may be an artefact.", "r²SCAN": -2.1, "PBEsol": -1.56, "RPBE": -2.32}, {"member": "coincidence interface of B20 CoSi(001) with Ru(0001)", "note": "r²SCAN gives CoSi moments here that are probably that functional's error, and which have moved its values at such interfaces by up to about 30%. So the other methods are the better guide. In r²SCAN, at the interface, the final single point has forces of up to 0.38 eV/Å, so the form may lie somewhat lower. In r²SCAN, at the interface, the cell without the guest is magnetic, which may be an artefact. In r²SCAN and RPBE, on the faces, the cell without the guest is magnetic, which may be an artefact. The clean CoSi parts more easily within itself, so this isn't where the joint would break, and its own atoms may also gain by staying on the other face.", "r²SCAN": -3.63, "PBEsol": -2.87, "RPBE": -3.28}, {"member": "coincidence interface of B20 CoSi(001) with bcc Ta(110)", "note": "r²SCAN gives CoSi moments here that are probably that functional's error, and which have moved its values at such interfaces by up to about 30%. So the other methods are the better guide. In r²SCAN, at the interface, the cell without the guest is magnetic, which may be an artefact. In r²SCAN and RPBE, on the faces, the cell without the guest is magnetic, which may be an artefact. The clean CoSi parts more easily within itself, so this isn't where the joint would break, and its own atoms may also gain by staying on the other face.", "r²SCAN": -3.37, "PBEsol": -2.64, "RPBE": -3.07}, {"member": "coincidence interface of B20 CoSi(001) with Ti(0001)", "note": "r²SCAN gives CoSi moments here that are probably that functional's error, and which have moved its values at such interfaces by up to about 30%. So the other methods are the better guide. Some forms at the interface were set aside, since their host stayed below the clean cell's energy without the guest. So that cell isn't its own lowest form. A form at the interface that relaxed about 1.2 eV lower isn't counted, since in it the host took a lower form of its own, whose gain isn't in that figure. In r²SCAN, at the interface, the cell without the guest is magnetic, which may be an artefact. In r²SCAN, PBEsol and RPBE, on the faces, the cell without the guest is magnetic, and the guest can change its moments. The clean CoSi parts more easily within itself, so this isn't where the joint would break, and its own atoms may also gain by staying on the other face.", "r²SCAN": -2.47, "PBEsol": -1.88, "RPBE": -2.54}, {"member": "coincidence interface of B20 CoSi(001) with Ti-terminated TiN(111)", "note": "r²SCAN gives CoSi moments here that are probably that functional's error, and which have moved its values at such interfaces by up to about 30%. So the other methods are the better guide. In r²SCAN, at the interface, the final single point has forces of up to 0.27 eV/Å, so the form may lie somewhat lower. In r²SCAN, at the interface, the cell without the guest is magnetic, which may be an artefact. In r²SCAN, PBEsol and RPBE, on the faces, the cell without the guest is magnetic, and the guest can change its moments. The clean CoSi parts more easily within itself, so this isn't where the joint would break, and its own atoms may also gain by staying on the other face.", "r²SCAN": -3.68, "PBEsol": -3.15, "RPBE": -3.56}, {"member": "coincidence interface of B20 CoSi(001) with Ta-terminated WC-type TaN(0001)", "note": "r²SCAN gives CoSi moments here that are probably that functional's error, and which have moved its values at such interfaces by up to about 30%. So the other methods are the better guide. In r²SCAN, at the interface, the cell without the guest is magnetic, which may be an artefact. In r²SCAN and RPBE, on the faces, the cell without the guest is magnetic, which may be an artefact. The clean CoSi parts more easily within itself, so this isn't where the joint would break, and its own atoms may also gain by staying on the other face.", "r²SCAN": -4.18, "PBEsol": -3.27, "RPBE": -3.74}], "agreement": {"margin": 0.05, "all methods": {"on_each_member's_sign": {"agree": 8, "disagree": 0}, "on_each_pair's_order": {"agree": 20, "disagree": 0, "too_close_to_tell": 1}}, "PBEsol against r²SCAN": {"on_each_member's_sign": {"agree": 7, "disagree": 0}, "on_each_pair's_order": {"agree": 20, "disagree": 0, "too_close_to_tell": 1}, "mean_difference": 0.711, "mean_absolute_difference_as_percent_of_the_mean_size": 23.2, "mean_absolute_difference_in_changes_between_members_as_percent_of_their_mean_size": 19.2}, "RPBE against r²SCAN": {"on_each_member's_sign": {"agree": 7, "disagree": 0}, "on_each_pair's_order": {"agree": 20, "disagree": 0, "too_close_to_tell": 1}, "mean_difference": 0.166, "mean_absolute_difference_as_percent_of_the_mean_size": 8.1, "mean_absolute_difference_in_changes_between_members_as_percent_of_their_mean_size": 27.7}}}]}